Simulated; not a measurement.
{"formula": "ScIn3S6", "space_group": "R3", "property": "lattice thermal conductivity", "of": {"temperature_K": 600}, "method": {"name": "the phonons' Boltzmann equation with three-phonon, four-phonon and isotope scattering, and wave-like tunnelling between branches, on forces from r²SCAN", "program": "The DFT code, phono3py 4.13 and FourPhonon 1.3, with our own scripts for the force constants", "known_error": "In our test of r²SCAN near 300 K on 7 crystals with such strongly damped phonons, it was typically a factor of 1.4 from the measured value, and mostly too low."}, "notes": ["The crystal is taken as perfectly ordered, and any mixing of its elements on one kind of site, as in a solid solution, would usually lower the conductivity, and greatly if their masses differ widely.", "The conductivity is a mean over directions, for the perfect lattice as it is at 0 K, whether or not that survives to this temperature.", "The force constants were fitted to the forces in 142 randomly displaced supercells, with Born charges found by perturbation theory with r²SCAN.", "The strongest bonds set the cubic forces' share, which says little of a loosely held atom.", "The carriers' medians are weighted by the heat that each mode carries, and that of the free path needn't be the product of the other two. These medians follow whichever modes still carry the heat, so more scattering can raise them.", "Branches are counted from the lowest at each wavevector.", "The phonons' mesh has 1,089 wavevectors, and a listed mode's share of the heat is that of all its equivalent wavevectors together. The modes nearest Γ also stand for the longer waves that the mesh misses, so their shares, and those of the lowest frequencies, depend on the mesh.", "Tunnelling between branches is in the conductivity, and is left out of the shares of the heat and of the medians.", "The grains' walls are taken to scatter every phonon. The values by axis within one grain have the bulk crystal's tunnelling.", "An element's sites are numbered in the order in which the structure lists them.", "Wavevectors q are in the reciprocal axes of the conventional cell.", "The remaining notes are on the crystal's structure and ground state.", "The gap in r²SCAN is typically 20 to 30% too narrow, by our tests."], "caution": "Some of these results are doubtful; see the notes after them.", "values": {"conductivity_W_per_m_K": 1.5, "conductivity_by_axis_W_per_m_K": {"a": 1.4, "b": 1.4, "c": 1.6}, "isotopically_pure_conductivity_W_per_m_K": 1.5, "conductivity_in_100_nm_grains_W_per_m_K": 1.1, "conductivity_by_axis_within_one_100_nm_grain_W_per_m_K": {"a": 1.1, "b": 1.1, "c": 1.2}, "frequency_below_which_heat_is_carried_in_100_nm_grains_cm-1": {"50%": 47, "90%": 121}, "percent_of_heat_by_the_lowest_three_branches_in_100_nm_grains": 72, "lattice_thermal_diffusivity_mm2_per_s": 0.8, "isochoric_heat_capacity_MJ_per_m3_K": 1.84, "heat_carriers": {"median_free_path_nm": 24, "median_speed_km_per_s": 2.4, "median_lifetime_ps": 8.0, "percent_of_heat_capacity_that_carries_half_the_heat": 0.36}, "frequency_below_which_heat_is_carried_cm-1": {"50%": 41, "90%": 110}, "percent_of_heat_by_frequency_cm-1": {"0 to 20": 7, "20 to 40": 42, "40 to 60": 27, "60 to 80": 6, "80 to 100": 4, "100 to 120": 7, "120 to 140": 2, "140 to 160": 1, "over 160": 5}, "percent_of_heat_by_branch": {"1": 17, "2": 32, "3": 31, "4": 1, "5": 1, "6": 2, "7 to 30": 16}, "modes_that_carry_the_most_heat": [{"branch": 3, "at": "q = (1/11, 0, 0)", "equivalent_wavevectors": 6, "frequency_cm-1": 29, "speed_km_per_s": 5.3, "lifetime_ps": 23, "percent_of_heat": 9.7}, {"branch": 3, "at": "q = (0, 0, 1/3)", "equivalent_wavevectors": 2, "frequency_cm-1": 33, "speed_km_per_s": 5.0, "lifetime_ps": 38, "percent_of_heat": 6.5}, {"branch": 2, "at": "q = (1/11, 0, 1/3)", "equivalent_wavevectors": 6, "frequency_cm-1": 23, "speed_km_per_s": 2.6, "lifetime_ps": 42, "percent_of_heat": 4.4}, {"branch": 2, "at": "q = (1/11, 0, 0)", "equivalent_wavevectors": 6, "frequency_cm-1": 14, "speed_km_per_s": 2.6, "lifetime_ps": 39, "percent_of_heat": 4.0}, {"branch": 3, "at": "q = (1/11, 0, 1/3)", "equivalent_wavevectors": 6, "frequency_cm-1": 42, "speed_km_per_s": 4.8, "lifetime_ps": 11, "percent_of_heat": 3.8}, {"branch": 2, "at": "q = (0, 1/11, 1/3)", "equivalent_wavevectors": 6, "frequency_cm-1": 23, "speed_km_per_s": 2.6, "lifetime_ps": 36, "percent_of_heat": 3.6}, {"branch": 3, "at": "q = (0, 1/11, 1/3)", "equivalent_wavevectors": 6, "frequency_cm-1": 41, "speed_km_per_s": 4.7, "lifetime_ps": 7.7, "percent_of_heat": 2.6}, {"branch": 3, "at": "q = (1/11, 1/11, 0)", "equivalent_wavevectors": 6, "frequency_cm-1": 49, "speed_km_per_s": 5.0, "lifetime_ps": 8.0, "percent_of_heat": 2.4}], "heat_capacity_weighted_anharmonic_linewidth_percent_of_frequency": 6.5, "cubic_forces_at_classical_thermal_displacements_percent_of_harmonic": 27, "four_phonon_percent_of_heat_carrying_phonons_scattering": 13, "tunnelling_percent_of_conductivity": 23}, "structure": {"cell": {"a": 6.57, "c": 17.694}, "sites": [["Sc", "3a", 0, 0, 0], ["In", "3a", 0, 0, 0.2049], ["In", "3a", 0, 0, 0.4971], ["In", "3a", 0, 0, 0.7025], ["S", "9b", 0.0022, 0.701, 0.0978], ["S", "9b", 0.0077, 0.3085, 0.5984]], "relaxed_in": "r²SCAN", "starting_structure": "a calculated one from the Alexandria database"}, "ground_state": {"method": "r²SCAN", "program": "dft", "energy_above_hull_meV_per_atom": 38, "magnetic_order": "none"}, "notes_on_the_results": {"notes": ["The conductivity would be 11% higher without four-phonon scattering, and unchanged in the relaxation-time approximation.", "Our own correction for the longest sound waves, which phono3py's mesh samples poorly, gives 13% of the conductivity.", "Tunnelling isn't calculated again for the mean values without four-phonon scattering, with one isotope of each element and in grains, but is held at 0.34 W/(m K).", "By the fitted force constants, the lowest optical mode at Γ is 72 cm⁻¹, moving the atoms mostly along c, with 88% of its kinetic energy on In (45% on In1 and 33% on In2); and the lowest mode of the waves that double the cell, at q = (0, 1/2, 1), is 55 cm⁻¹, with 76% of its kinetic energy on In (28% on In3 and 28% on In2) and 20% on S (11% on S2).", "At 600 K its phonons are strongly damped. Heat then also shifts their frequencies, which is left out, and can change the value by a third or more.", "A separate calculation of its harmonic spectrum, by frozen waves, found no imaginary mode at its own wavevectors."]}, "run_times": {"this_property": ["Drawing of randomly displaced supercells: 1 s on 4 vCPUs (AMD EPYC).", "r²SCAN single point, 114 runs: from 8 s (40 atoms, 9 k-points) to 37 s (50 atoms, 12 k-points) on 16 vCPUs, summing to 24 min.", "r²SCAN single point, 32 runs (30 atoms): from 17 s (9 k-points) to 31 s (12 k-points) on 4 vCPUs (AMD EPYC), summing to 13 min.", "r²SCAN DFPT permittivity and Born charges with their ground state (10 atoms, 4×4×4 k-mesh, further k-points of its own for the field's response): 85 s on 4 vCPUs (Intel Xeon 6975P-C).", "phono3py and FourPhonon, phonon Boltzmann transport with three-phonon scattering and randomly sampled four-phonon processes, after a fit of force constants to given forces (10 atoms, 1,089 three-phonon q-points): 4.3 min on 16 vCPUs (AMD EPYC).", "Together these used 8.4 vCPU-hours."]}}